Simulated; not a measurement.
{"formula": "KNiUTe3", "space_group": "Cmcm", "property": "orbital make-up of the electronic states", "method": {"name": "r²SCAN+rVV10, with Löwdin's projections of the states", "program": "our DFT code", "known_error": "In our tests on 61 crystals, our DFT code and VASP agreed within 0.05 eV on a centre and 1 point on a share nine times in ten, but another choice of orbitals often changes a share by 10 to 60% of itself, and typically moves a centre by 0.1 eV, or by 0.3 for an early metal's d and 0.7 for a metal's p."}, "notes": ["Our DFT code projects the states on free atoms' orbitals, made orthogonal by Löwdin's method, and our own script averages over energy, so counts and shares are approximate.", "A shell's centre is the mean energy of the middle 80% of its filled states, over all its element's atoms, and its marks are the means around their 10% and 90% points. Its count includes its share of the bonds, so a formally empty shell has one too.", "Energies are from the Fermi level, and states are counted down to −12 eV, or −17 for K 3p, U 6d, Te 5s and Te 5p. A shell may have gaps between its marks, so its centre is a mean and needn't be a level. Weight in a distant band can pull a mark far out, and the centre too.", "In reality the 5f states of U are much changed by spin–orbit coupling and by correlation, which are left out, so their figures are only a rough guide.", "Densities of states are of both spins, and are converged to about 5%, except beside narrow peaks and in dips. Those at the Fermi level are averaged over about 0.1 eV, so beside a steep edge they take in its tail.", "The empty d shell of K isn't projected on, though those of Ca, Sr and Ba are. So the other atoms' figures take in part of that weight, and can read up to about a fifth higher than they would beside one of those three.", "The rest of the states lies in shells that aren't named, such as most elements' outer s, or in no orbital, as between the atoms. Most metals' empty p shells aren't projected on, so their neighbours' counts and shares take in part of that weight.", "The d shell of U is wide enough to take in part of the neighbours' states, so its weight in the filled states and at the Fermi level can be too high.", "These states are calculated without spin–orbit coupling, which would split Te 5p.", "The remaining notes are on the crystal's structure and ground state.", "A partly filled 5f shell has several states in r²SCAN, and a calculation can end in one that is up to 0.1 eV per atom above the lowest, with another gap and another ranking of the magnetic orders. In our tests, r²SCAN's volumes for metals with moments on uranium ran from 4% too small to 7% too large.", "DFT can miss strong correlation in the 5f bands of uranium, so the real states at the Fermi level may be quite different.", "r²SCAN+rVV10 can give a metal moments that are too large, or that the real one lacks, and can choose the wrong order."], "caution": "The crystal's structure or ground state is in some doubt; see the notes after the results.", "structure": {"cell": {"a": 4.227, "b": 15.414, "c": 11.368}, "sites": [["K", "4c", 0, 0.2564, 0.25], ["Ni", "4c", 0, 0.5335, 0.25], ["U", "4a", 0, 0, 0], ["Te", "4c", 0, 0.9363, 0.25], ["Te", "8f", 0, 0.3663, 0.5684]], "relaxed_in": "r²SCAN+rVV10", "starting_structure": "a calculated one from the Open Quantum Materials Database"}, "values": {"filled_shells": {"K 3p": {"electrons_per_atom": 6.0, "centre_eV": -14.4, "lower_mark_eV": -14.5, "upper_mark_eV": -14.3}, "Ni 3d": {"electrons_per_atom": 8.8, "centre_eV": -1.61, "lower_mark_eV": -3.1, "upper_mark_eV": -0.4}, "U 6d": {"electrons_per_atom": 2.6, "centre_eV": null, "lower_mark_eV": null, "upper_mark_eV": -0.9}, "U 5f": {"electrons_per_atom": 3.0, "centre_eV": -0.59, "lower_mark_eV": -2.1, "upper_mark_eV": -0.2}, "Te 5s": {"electrons_per_atom": 1.7, "centre_eV": -10.94, "lower_mark_eV": -11.6, "upper_mark_eV": -9.2}, "Te 5p": {"electrons_per_atom": 4.5, "centre_eV": -2.61, "lower_mark_eV": -4.1, "upper_mark_eV": -0.9}}, "states_at_the_fermi_level_per_eV_per_atom": 0.31, "mean_states_per_eV_per_atom_in_ranges_from_the_fermi_level": {"−1.5 to 0 eV": 1.12, "−0.3 to 0 eV": 0.83, "0 to 0.3 eV": 0.33, "0 to 1.5 eV": 0.53}, "shares_at_the_fermi_level_percent": {"U 5f": 40, "Ni 3d": 33, "Te 5p": 18, "U 6d": 6, "the rest": 3}, "states_at_the_fermi_level_per_eV_per_atom_of_its_element": {"Ni 3d": 0.6, "U 6d": 0.11, "U 5f": 0.74, "Te 5s": 0.003, "Te 5p": 0.11}}, "ground_state": {"method": "r²SCAN+rVV10", "program": "our DFT code", "energy_above_hull_meV_per_atom": 35, "magnetic_order": "antiferromagnetic", "kind_of_order_is_decided_in_this_method": false}, "notes_on_the_results": {"notes": ["Part of U 6d lies far down, among the s bands, which pull its lower mark down to −10.6 eV, and can pull its centre too, which comes out at −3.51 eV, so neither is given as a value.", "Within 1.5 eV of the Fermi level the density of states, per eV and atom and averaged over about 0.1 eV, is highest (1.68) at −0.35 eV. It stays above half of that from −1.33 to −0.18 eV. Within 1.5 eV of the Fermi level it is lowest (0.28) at +0.05 eV.", "The remaining notes are on the crystal's structure and ground state.", "The ground state's moments on uranium are the spins alone, without the orbital moments that spin–orbit coupling brings. The real moments on uranium, and their order, may be quite different, and in many such metals they vanish.", "The magnetic order is undecided, since the lowest states are too close to rank with confidence."]}, "run_times": {"this_property": ["Our DFT code, r²SCAN+rVV10 single point with density of states (24 atoms, 81 k-points, 480-point k-mesh for the density of states, spin-polarised): 5.7 min on 16 vCPUs (AMD EPYC)."]}}